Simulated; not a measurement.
{"material": "amorphous SiO₂/largely crystalline HfO₂ with an oxide layer of 75% Pa and 25% In", "family": "dipole layers between amorphous silica and largely crystalline hafnia", "design": {"dopant": "In", "codopant": "Pa", "share": 75}, "added_cations_1e14_per_cm2": {"In": 1.81, "Pa": 5.44}, "method": "Learned potentials made this structure. NEP89 quenched the two films, and PET-MAD relaxed them, and then, with every mass set to 25 u, melted the middle of the stack at 5000 K, held it at 3200 K for 4.5 ps, cooled it to 1400 K in 9 ps and then to 100 K, and relaxed it. r²SCAN at 500 eV (PAW, Γ point, dipole correction) then relaxed it for up to 12 steps, towards 0.12 eV/Å. Atoms tagged 0 stayed where the potentials put them, and those tagged 2 moved as one body. The undoped stacks' and crystalline oxides' values were calculated beforehand in the DFT code, with the same PAW files. A threshold shift is the vacuum step of a blank, which is the same stack with a layer of HfO₂, less this stack's.", "check_against_measurements": "This method missed its check: for six elements, differences between mean shifts were 0.32 V off, where 0.25 was allowed and predicting no change gives 0.44. That supports a large change's direction, and not its size. The other quantities are unchecked. No measured shift was compared for In. No measured shift was compared for Pa.", "limits": "There is no silicon channel, gate metal or fixed charge, and the layer was put at the interface by hand. The potentials have no explicit long-range electrostatics. PET-MAD's energies favour large dipoles more than r²SCAN's do, so it probably exaggerates differences between layers. The slab's free faces can set its gap. The melt's height is fixed by an assumed volume for each oxide, which the added thickness mostly repeats.", "note": "This is one small glass. Its step scatters from glass to glass by 0.6 to 1.2 V, depending on the layer, so only the mean of many is a prediction. A state's shares are as the DFT code divides it among the atoms, and another division would give other shares.", "zero_of_the_shifts": "The blank only adds HfO₂ to HfO₂, which should shift nothing, yet its vacuum step lies 0.26 ± 0.05 V from that of the stack with no layer, for an unknown cause. So the zero of these shifts is unsure by about that much, and those from the blank were mostly more negative than the measured ones. This layer's mean shift is negative from the blank and positive from the stack with no layer, so the calculation doesn't show which way it moves a threshold.", "threshold_shift_of_all_cells_V": {"mean": -0.176, "standard_error": 0.06, "cells": 127, "mean_from_the_stack_with_no_layer": 0.085}, "r2SCAN": {"vacuum_step_hafnia_less_silica_eV": -2.251, "slab_gap_eV": 1.686, "highest_filled_state_shares": {"O": 0.95, "Si": 0.04, "Hf": 0.0, "Pa": 0.0, "In": 0.01}, "lowest_empty_state_shares": {"O": 0.11, "Si": 0.0, "Hf": 0.01, "Pa": 0.87, "In": 0.01}, "threshold_shift_V": 0.576, "largest_force_left_eV_per_angstrom": 0.391, "dopants": {"In": {"effective_coordination_number": 4.17, "oxygen_bond_angstrom": 2.091, "share_of_its_oxygens_on_Si": 0.56, "share_of_its_oxygens_on_Hf": 0.22}, "Pa": {"effective_coordination_number": 5.42, "oxygen_bond_angstrom": 2.189, "share_of_its_oxygens_on_Si": 0.37, "share_of_its_oxygens_on_Hf": 0.53}}, "Si_O_Si_bridges": 40, "oxygens_on_one_Si": 15, "O_O_bonds": 0}, "structure_from_the_learned_potentials": {"cell_angstrom": [10.5, 10.5, 30.0], "elements": "O O O Si O O O Si Si Si O O O O Si O O O O O O O O O O Si Si O O O Si Si O Si O O Si O O O Si Si Si O Si O O Si O O O O O O O O Si O Si O O Si Si O Si O Si Si O Si O O O Hf O O Hf O O Hf O O O Hf O O Hf Hf Hf O O Hf Hf O O O Hf Hf O O O O O O O Hf O Hf Hf Hf O O O O O O O Hf O O Hf O O Hf O Hf O O O Hf Hf O Hf O O O O O O O O Hf Hf O Pa O Pa Pa O O O O O In O O O O In O O O Pa O Pa Pa O O O O", "tags": "10011101101011011000001010011010111000100000101001110010001011000011011122122111111212222111221121222212211112121222111122112111111121211222212111111111111111111111111111", "positions_angstrom": [[5.666, 1.429, 10.567], [8.244, 7.063, 5.355], [1.873, 1.411, 7.174], [10.302, 2.208, 12.581], [1.014, 2.76, 13.486], [2.718, 5.728, 9.98], [1.326, 9.439, 7.443], [5.133, 4.145, 12.488], [9.61, 2.552, 9.771], [7.905, 9.722, 8.65], [7.316, 0.864, 12.445], [9.821, 8.393, 6.633], [8.93, 2.972, 12.966], [10.111, 0.637, 12.967], [4.308, 3.884, 6.563], [2.044, 4.617, 15.837], [4.469, 3.863, 10.774], [9.495, 9.501, 8.98], [7.973, 9.884, 5.44], [5.726, 4.216, 5.84], [7.394, 2.097, 5.707], [3.8, 10.243, 7.668], [5.514, 9.563, 20.939], [7.485, 3.846, 7.756], [7.752, 6.026, 9.624], [7.238, 3.66, 6.144], [0.405, 1.994, 6.923], [0.142, 2.317, 10.997], [5.167, 6.332, 9.698], [1.698, 5.361, 7.91], [0.987, 7.144, 12.857], [2.68, 9.256, 8.291], [8.739, 6.535, 14.379], [2.932, 9.025, 11.504], [8.274, 1.728, 10.17], [7.784, 0.582, 7.769], [1.443, 4.853, 6.379], [3.001, 4.612, 5.869], [3.192, 1.793, 11.566], [8.394, 4.509, 5.365], [8.338, 4.94, 8.614], [3.43, 1.327, 7.564], [1.965, 6.646, 8.849], [0.536, 7.417, 8.906], [7.117, 0.833, 10.825], [4.382, 4.26, 8.167], [9.315, 4.106, 9.614], [0.031, 8.687, 8.036], [7.431, 8.528, 7.612], [2.613, 9.505, 9.943], [2.11, 7.63, 11.801], [8.21, 7.63, 18.921], [0.649, 3.451, 6.287], [0.347, 5.81, 5.576], [7.154, 9.87, 10.076], [4.195, 2.248, 6.476], [9.213, 5.822, 5.891], [9.158, 5.789, 7.518], [4.273, 2.176, 10.494], [9.852, 1.128, 6.043], [4.264, 3.379, 13.602], [9.905, 0.003, 14.458], [8.248, 0.815, 6.216], [3.086, 7.684, 8.23], [8.273, 8.459, 6.196], [10.147, 2.132, 8.319], [8.751, 7.855, 13.418], [4.189, 5.125, 9.563], [3.798, 1.894, 9.036], [7.427, 2.393, 13.117], [2.376, 10.032, 12.639], [0.689, 5.544, 13.033], [9.107, 1.095, 22.369], [5.184, 9.932, 23.07], [3.644, 3.208, 19.592], [3.91, 2.789, 24.268], [5.383, 6.253, 22.757], [6.868, 2.425, 14.593], [9.534, 7.956, 22.006], [2.245, 4.232, 20.56], [6.802, 2.611, 17.225], [9.808, 5.669, 20.413], [4.743, 0.585, 13.945], [2.803, 7.815, 24.014], [5.083, 6.155, 16.676], [1.015, 4.465, 22.575], [5.277, 2.719, 22.727], [7.737, 1.053, 23.906], [0.346, 6.462, 22.557], [5.512, 0.232, 16.365], [8.271, 0.628, 18.781], [2.016, 0.733, 20.207], [2.563, 4.468, 23.877], [3.364, 9.77, 24.463], [8.876, 3.826, 22.089], [7.237, 6.778, 21.736], [10.445, 2.664, 22.834], [9.369, 9.319, 19.174], [5.983, 8.201, 23.559], [6.832, 6.04, 24.255], [3.77, 4.372, 22.232], [6.298, 4.438, 22.35], [1.294, 7.413, 14.47], [8.697, 9.574, 23.868], [1.109, 8.41, 23.105], [0.126, 6.201, 18.611], [9.534, 3.786, 15.759], [2.336, 3.209, 17.188], [8.172, 4.474, 20.251], [7.958, 7.674, 23.429], [0.912, 10.33, 15.056], [9.106, 2.722, 24.387], [9.074, 0.995, 15.425], [1.432, 2.798, 24.44], [1.534, 6.224, 24.318], [1.087, 0.806, 22.899], [5.298, 1.007, 18.986], [6.577, 7.98, 20.217], [7.993, 9.532, 20.754], [6.726, 2.748, 20.393], [10.195, 9.903, 22.306], [3.837, 7.842, 22.356], [4.945, 6.763, 20.54], [5.575, 3.263, 18.694], [6.121, 0.11, 24.645], [4.519, 9.897, 17.856], [4.396, 3.373, 17.047], [9.297, 6.111, 17.119], [5.939, 8.496, 18.306], [3.14, 7.783, 20.384], [6.826, 0.688, 20.223], [3.384, 9.182, 16.142], [7.869, 4.366, 23.753], [4.198, 7.474, 14.3], [6.4, 0.991, 22.341], [1.9, 6.291, 20.959], [0.676, 2.125, 17.435], [6.631, 2.805, 24.236], [9.262, 6.098, 23.765], [3.787, 0.993, 22.392], [3.988, 6.081, 24.276], [5.267, 2.033, 15.668], [2.663, 1.189, 24.038], [4.531, 8.864, 11.864], [5.356, 8.98, 13.92], [6.539, 3.387, 12.198], [6.939, 6.788, 17.064], [9.036, 2.157, 17.181], [2.585, 9.592, 20.956], [10.031, 9.721, 17.323], [6.682, 5.045, 18.9], [0.15, 10.466, 20.365], [0.522, 8.078, 19.126], [6.563, 6.666, 11.115], [8.999, 9.164, 14.346], [3.041, 1.826, 15.704], [1.565, 4.665, 18.68], [1.381, 6.911, 16.943], [3.168, 6.516, 15.82], [5.379, 5.699, 12.527], [9.096, 3.495, 18.876], [1.248, 2.544, 20.953], [1.465, 9.185, 16.866], [7.313, 7.979, 12.617], [2.722, 1.423, 13.608], [10.498, 5.43, 15.098], [2.619, 0.377, 18.359], [10.041, 7.795, 12.419], [3.299, 8.305, 18.512], [6.651, 8.132, 15.564]]}, "structure_after_r2SCAN": {"cell_angstrom": [10.5, 10.5, 30.0], "elements": "O O O Si O O O Si Si Si O O O O Si O O O O O O O O O O Si Si O O O Si Si O Si O O Si O O O Si Si Si O Si O O Si O O O O O O O O Si O Si O O Si Si O Si O Si Si O Si O O O Hf O O Hf O O Hf O O O Hf O O Hf Hf Hf O O Hf Hf O O O Hf Hf O O O O O O O Hf O Hf Hf Hf O O O O O O O Hf O O Hf O O Hf O Hf O O O Hf Hf O Hf O O O O O O O O Hf Hf O Pa O Pa Pa O O O O O In O O O O In O O O Pa O Pa Pa O O O O", "tags": "10011101101011011000001010011010111000100000101001110010001011000011011122122111111212222111221121222212211112121222111122112111111121211222212111111111111111111111111111", "positions_angstrom": [[5.707, 1.415, 10.618], [8.244, 7.063, 5.355], [1.873, 1.411, 7.174], [10.578, 2.307, 12.427], [1.337, 2.78, 13.317], [2.721, 5.723, 9.99], [1.326, 9.439, 7.443], [5.354, 4.166, 12.355], [9.666, 2.62, 9.738], [7.905, 9.722, 8.65], [7.535, 0.99, 12.406], [9.821, 8.393, 6.633], [9.222, 3.08, 12.818], [10.417, 0.718, 12.785], [4.308, 3.884, 6.563], [2.316, 4.55, 15.679], [4.54, 3.852, 10.757], [9.495, 9.501, 8.98], [7.973, 9.884, 5.44], [5.726, 4.216, 5.84], [7.394, 2.097, 5.707], [3.8, 10.243, 7.668], [5.882, 9.667, 20.614], [7.485, 3.846, 7.756], [7.707, 6.004, 9.632], [7.238, 3.66, 6.144], [0.405, 1.994, 6.923], [0.323, 2.393, 10.842], [5.147, 6.353, 9.567], [1.698, 5.361, 7.91], [0.849, 7.269, 12.734], [2.68, 9.256, 8.291], [8.75, 6.815, 14.591], [3.124, 8.844, 11.379], [8.332, 1.793, 10.13], [7.784, 0.582, 7.769], [1.443, 4.853, 6.379], [3.001, 4.612, 5.869], [3.232, 1.737, 11.546], [8.394, 4.509, 5.365], [8.338, 4.94, 8.614], [3.43, 1.327, 7.564], [1.965, 6.646, 8.849], [0.536, 7.417, 8.906], [7.207, 0.888, 10.814], [4.382, 4.26, 8.167], [9.376, 4.169, 9.598], [0.031, 8.687, 8.036], [7.431, 8.528, 7.612], [2.685, 9.528, 9.946], [1.956, 7.719, 11.66], [8.597, 7.736, 18.572], [0.649, 3.451, 6.287], [0.347, 5.81, 5.576], [7.193, 9.906, 10.095], [4.195, 2.248, 6.476], [9.213, 5.822, 5.891], [9.158, 5.789, 7.518], [4.317, 2.164, 10.478], [9.852, 1.128, 6.043], [4.58, 3.338, 13.512], [10.139, 0.108, 14.28], [8.248, 0.815, 6.216], [3.086, 7.684, 8.23], [8.273, 8.459, 6.196], [10.147, 2.132, 8.319], [8.679, 7.988, 13.389], [4.195, 5.131, 9.538], [3.798, 1.894, 9.036], [7.707, 2.548, 12.955], [3.058, 9.759, 12.745], [0.772, 5.654, 13.03], [9.431, 1.237, 22.024], [5.508, 10.074, 22.724], [3.709, 3.062, 19.147], [4.234, 2.931, 23.922], [5.707, 6.394, 22.412], [7.206, 2.704, 14.447], [9.861, 8.106, 21.665], [2.55, 4.317, 20.286], [7.128, 2.798, 17.041], [10.135, 5.828, 20.206], [4.961, 0.666, 13.794], [3.127, 7.957, 23.668], [5.721, 6.058, 16.394], [1.339, 4.607, 22.229], [5.601, 2.861, 22.382], [8.061, 1.194, 23.56], [0.67, 6.603, 22.212], [5.916, 0.494, 16.138], [8.624, 0.727, 18.434], [2.228, 0.963, 19.609], [2.887, 4.61, 23.531], [3.688, 9.912, 24.117], [9.182, 3.951, 21.768], [7.58, 6.886, 21.374], [10.769, 2.805, 22.489], [9.737, 9.43, 18.814], [6.306, 8.343, 23.214], [7.156, 6.182, 23.909], [4.093, 4.514, 21.886], [6.622, 4.58, 22.005], [1.042, 7.734, 14.32], [9.021, 9.715, 23.522], [1.433, 8.552, 22.759], [0.566, 6.33, 18.5], [10.031, 3.866, 15.718], [2.644, 3.148, 17.092], [8.402, 4.696, 20.02], [8.282, 7.816, 23.083], [1.2, 10.429, 14.792], [9.43, 2.864, 24.041], [9.444, 1.172, 15.271], [1.756, 2.94, 24.094], [1.858, 6.366, 23.973], [1.411, 0.948, 22.553], [5.608, 1.088, 18.714], [6.911, 8.089, 19.842], [8.333, 9.64, 20.375], [6.96, 2.874, 20.126], [10.518, 10.044, 21.96], [4.161, 7.984, 22.01], [5.245, 6.942, 20.192], [5.896, 3.43, 18.4], [6.445, 0.251, 24.3], [4.91, 10.046, 17.485], [4.68, 3.604, 16.772], [9.798, 6.187, 16.963], [6.348, 8.63, 17.937], [3.446, 7.992, 19.999], [7.15, 0.806, 19.909], [3.759, 9.499, 15.687], [8.193, 4.508, 23.407], [4.121, 7.325, 14.285], [6.724, 1.133, 21.995], [2.216, 6.44, 20.563], [1.029, 2.108, 17.719], [6.955, 2.947, 23.89], [9.586, 6.24, 23.419], [4.111, 1.135, 22.046], [4.312, 6.222, 23.931], [5.552, 2.24, 15.372], [2.986, 1.33, 23.692], [4.692, 8.386, 11.541], [5.127, 8.95, 13.77], [6.786, 3.485, 12.005], [7.435, 7.075, 16.588], [9.362, 2.321, 17.038], [2.982, 9.876, 20.395], [10.415, 9.627, 16.937], [6.922, 5.193, 18.725], [0.444, 10.584, 20.017], [0.979, 8.232, 18.841], [6.455, 6.867, 10.997], [9.121, 9.362, 14.147], [3.316, 1.915, 15.565], [1.918, 4.791, 18.432], [1.851, 6.878, 16.645], [3.749, 6.066, 15.878], [5.507, 5.716, 12.47], [9.338, 3.684, 18.678], [1.487, 2.685, 20.637], [1.878, 9.114, 16.49], [7.232, 8.081, 12.631], [2.903, 1.343, 13.575], [10.848, 5.655, 15.095], [2.951, 0.361, 17.843], [9.844, 7.721, 12.276], [3.691, 8.337, 18.06], [6.632, 8.367, 15.266]]}, "run_times": ["melt and quench of 2 cells with the learned potential PET-MAD, 64 runs (170 atoms): 4,447 to 6,312 s each on 4 vCPUs (AMD EPYC).", "r²SCAN relaxation, 128 runs (170 atoms): 335 to 3,341 s each on 16 vCPUs (AMD EPYC, Intel Xeon).", "HSE06 single point, 4 runs (170 atoms): 583 to 734 s each on 16 vCPUs (AMD EPYC)."]}